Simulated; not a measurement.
{"formula": "Zr2InN", "space_group": "P6_3/mmc", "property": "lattice thermal conductivity", "of": {"temperature_K": 300}, "method": {"name": "the phonons' Boltzmann equation with three-phonon, four-phonon and isotope scattering but none by electrons, and wave-like tunnelling between branches, on forces from r²SCAN", "program": "The DFT code, phono3py 4.13 and FourPhonon 1.3, with our own scripts for the force constants", "known_error": "In our test on six metals, against the lattice's part in published calculations that have the electrons' scattering, three came within 15% and three were about 2 to 4 times too high, and four carbides and nitrides that we checked for their high values were 4 to 9 times too high."}, "notes": ["The crystal is taken as perfectly ordered, and any mixing of its elements on one kind of site, as in a solid solution, would usually lower the conductivity, and greatly if their masses differ widely.", "The conductivity is a mean over directions, for the perfect lattice as it is at 0 K, whether or not that survives to this temperature.", "The force constants were fitted to the forces in 78 randomly displaced supercells, without the long-range forces of Born charges, which need a gap.", "In r²SCAN the crystal has no gap, or one of under 0.1 eV. Heat that electrons carry, which is most of a good metal's, is left out, and so is their scattering of phonons. In our test, InAs, InSb and black phosphorus, whose calculated gaps are under 0.1 eV, came within 13% of their measured conductivities. Cu, TiC and θ-TaN came within 15% of the lattice's part in published calculations that have that scattering, but W was 4 times as high. Al was about 2 to 3.5 times as high as published even without it.", "The strongest bonds set the cubic forces' share, which says little of a loosely held atom.", "The carriers' medians are weighted by the heat that each mode carries, and that of the free path needn't be the product of the other two. These medians follow whichever modes still carry the heat, so more scattering can raise them.", "The carriers' speed along a direction is only its part that way, and the figures that name no direction are of the mean.", "Branches are counted from the lowest at each wavevector.", "The phonons' mesh has 1,805 wavevectors, and a listed mode's share of the heat is that of all its equivalent wavevectors together. The modes nearest Γ also stand for the longer waves that the mesh misses, so their shares, and those of the lowest frequencies, depend on the mesh.", "The grains' walls are taken to scatter every phonon.", "The heat capacity and the diffusivity too are the vibrations' alone.", "The supercells' electrons are smeared by 0.2 eV, which weakens any anomaly that comes from the Fermi surface.", "Wavevectors q are in the reciprocal axes of the conventional cell."], "values": {"conductivity_W_per_m_K": 12, "conductivity_by_axis_W_per_m_K": {"a": 15, "b": 15, "c": 7.1}, "isotopically_pure_conductivity_W_per_m_K": 14, "conductivity_in_100_nm_grains_W_per_m_K": 8.2, "lattice_thermal_diffusivity_mm2_per_s": 5.9, "isochoric_heat_capacity_MJ_per_m3_K": 2.08, "heat_carriers": {"median_free_path_nm": 27, "median_speed_km_per_s": 2.3, "median_lifetime_ps": 11, "percent_of_heat_capacity_that_carries_half_the_heat": 4.8}, "heat_carriers_along_the_best_direction": {"median_speed_km_per_s": 1.7, "median_lifetime_ps": 11, "percent_of_heat_capacity_that_carries_half_the_heat": 3.7}, "heat_carriers_along_the_worst_direction": {"median_speed_km_per_s": 2.6, "median_lifetime_ps": 28, "percent_of_heat_capacity_that_carries_half_the_heat": 0.27}, "frequency_below_which_heat_is_carried_cm-1": {"50%": 100, "90%": 181}, "percent_of_heat_by_frequency_cm-1": {"0 to 40": 18, "40 to 60": 13, "60 to 80": 9, "80 to 100": 10, "100 to 120": 10, "120 to 140": 11, "140 to 160": 9, "160 to 180": 9, "180 to 200": 7, "over 200": 4}, "percent_of_heat_by_branch": {"1": 13, "2": 11, "3": 14, "4": 6, "5": 7, "6": 4, "7 to 24": 45}, "modes_that_carry_the_most_heat": [{"branch": 3, "at": "q = (1/19, 0, 1/5)", "equivalent_wavevectors": 12, "frequency_cm-1": 44, "speed_km_per_s": 5.4, "lifetime_ps": 39, "percent_of_heat": 2.9}, {"branch": 1, "at": "q = (1/19, 0, 1/5)", "equivalent_wavevectors": 12, "frequency_cm-1": 24, "speed_km_per_s": 3.1, "lifetime_ps": 110, "percent_of_heat": 2.7}, {"branch": 3, "at": "q = (1/19, 0, 0)", "equivalent_wavevectors": 6, "frequency_cm-1": 34, "speed_km_per_s": 5.2, "lifetime_ps": 55, "percent_of_heat": 2.4}, {"branch": 3, "at": "q = (0, 0, 1/5)", "equivalent_wavevectors": 2, "frequency_cm-1": 25, "speed_km_per_s": 5.6, "lifetime_ps": 170, "percent_of_heat": 2.1}, {"branch": 2, "at": "q = (1/19, 0, 1/5)", "equivalent_wavevectors": 12, "frequency_cm-1": 26, "speed_km_per_s": 3.2, "lifetime_ps": 70, "percent_of_heat": 1.9}, {"branch": 1, "at": "q = (1/19, 0, 0)", "equivalent_wavevectors": 6, "frequency_cm-1": 20, "speed_km_per_s": 3.2, "lifetime_ps": 96, "percent_of_heat": 1.6}, {"branch": 2, "at": "q = (1/19, 0, 0)", "equivalent_wavevectors": 6, "frequency_cm-1": 22, "speed_km_per_s": 3.6, "lifetime_ps": 72, "percent_of_heat": 1.5}, {"branch": 5, "at": "q = (1/19, 0, 2/5)", "equivalent_wavevectors": 12, "frequency_cm-1": 61, "speed_km_per_s": 5.1, "lifetime_ps": 19, "percent_of_heat": 1.0}], "heat_capacity_weighted_anharmonic_linewidth_percent_of_frequency": 0.65, "cubic_forces_at_classical_thermal_displacements_percent_of_harmonic": 14, "four_phonon_percent_of_heat_carrying_phonons_scattering": 7, "tunnelling_percent_of_conductivity": 0}, "structure": {"cell": {"a": 3.29, "c": 14.915}, "sites": [["Zr", "4f", "1/3", "2/3", 0.5839], ["In", "2c", "1/3", "2/3", 0.25], ["N", "2a", 0, 0, 0]], "relaxed_in": "r²SCAN", "starting_structure": "a calculated one from the Materials Project"}, "ground_state": {"method": "r²SCAN", "program": "dft", "energy_above_hull_meV_per_atom": 0, "magnetic_order": "none"}, "notes_on_the_results": {"notes": ["The conductivity would be 10% higher without four-phonon scattering, and 8% lower in the relaxation-time approximation.", "Our own correction for the longest sound waves, which phono3py's mesh samples poorly, gives 7% of the conductivity.", "A separate calculation of its harmonic spectrum, by frozen waves, found no imaginary mode at its own wavevectors."]}, "run_times": {"this_property": ["Drawing of randomly displaced supercells: 1 s on 4 vCPUs (AMD EPYC).", "r²SCAN single point, 82 runs: from 9 s (24 atoms, 50 k-points) to 52 s (40 atoms, 72 k-points) on 16 vCPUs, summing to 35 min.", "phono3py and FourPhonon, phonon Boltzmann transport with three-phonon scattering and randomly sampled four-phonon processes, after a fit of force constants to given forces (8 atoms, 1,805 three-phonon q-points): 4.8 min on 16 vCPUs (AMD EPYC).", "Together these used 11 vCPU-hours."]}}